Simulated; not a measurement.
{"title": "Selective deposition: a molecule's loss from a full layer of SiMe₂(nBu)(NMe₂) [butyl(dimethylamino)dimethylsilane] on amorphous SiO₂ with 4.1 OH per nm², by H₂O [water]", "notation": "A star marks what is bound to the surface. Where an atom or a bond is called the face's, it may be the layer's.", "scope": "Only a few sorts of loss were searched, and “the by-product” is whatever leaves the layer. No other isomer of what leaves was searched.", "series": [{"series": "Selective deposition: a molecule's loss from a layer of SiMe₂(nBu)(NMe₂) [butyl(dimethylamino)dimethylsilane] on each surface, by H₂O [water]", "what_changes": "the surface"}, {"series": "Selective deposition: a molecule's loss from a layer of each inhibitor on amorphous SiO₂ with 4.1 OH per nm², by H₂O [water]", "what_changes": "the inhibitor"}, {"series": "Selective deposition: a molecule's loss from a layer of SiMe₂(nBu)(NMe₂) [butyl(dimethylamino)dimethylsilane] on amorphous SiO₂ with 4.1 OH per nm², by each co-reactant", "what_changes": "the co-reactant"}], "method": {"slab": "The slab was cut from a glass that the learned potential PET-MAD-S 1.6 quenched from the melt, and that r²SCAN+rVV10 relaxed to zero stress. Its lower part is held, and the cut bonds there are capped with H or OH. That potential chose which silanols to condense, and annealed the top, and r²SCAN+rVV10 then chose among several forms. It carries a layer of SiC₆H₁₅ from SiMe₂(nBu)(NMe₂), held by Si–O bonds, in place of some of the face's H (SiMe₂(nBu)(NMe₂) + H* → SiC₆H₁₅* + C₂H₇N), with 3 in the cell, or 2.1 per nm². Learned potentials proposed that packing, and it's full by our own criterion. For each sort of loss up to three molecules were tried, from the half that the potential finds better held (or the nearest pairs, for a disulfide), and the easiest is given. A weaker one may go sooner, and the last ones later. For this record DFT relaxed all but the 34 held atoms of the slab's 164 (Si₃₂C₁₈H₅₄O₆₀), in a periodic cell of 12.05 by 12.04 Å at 91° (1.45 nm²) that is 30 Å high.", "dft": "Plane-wave PAW DFT, with a cutoff of 540 eV (around which the plane waves fade out), the Γ point alone, Gaussian smearing of 0.01 eV and a dipole correction. Each gas is one molecule in a box, at the same cutoff. Structures were converged on r²SCAN+rVV10's own forces, to 0.03 eV/Å unless a doubt says otherwise, by our optimiser, in which a learned potential only chooses the next point. Each energy is then a single point with a search for lower electronic states, magnetic ones included. The values in HSE06-D3(BJ), optB88-vdW, rev-vdW-DF2 and ωB97M-V are such single points on r²SCAN+rVV10's structures, and not those methods' own minima or saddles.", "search_for_poses": "The bound state is the lowest unreacted one that the searches for reactions met, so only places near the reacting sites were tried.", "search_for_reactions": "The sorts of reaction were chosen by rule, from the molecule's groups and the face's sites. Each was searched with the potential PET-MAD (PET-MAD-S 1.6, learned from r²SCAN without spin), with D3(BJ) added, from many docked starts at a few sites of each kind, by climbing from half-made bonds and by driving them. DFT followed the likeliest paths of the likeliest sorts, going by their tops and by how firmly their products are held. A product is its own path's, and a lower one may lie at another site. A saddle has a negative curvature in DFT, and was followed down on both sides. No barrier was searched for between the gas, the bound state and a path's own start. A lower path, or another reaction altogether, may exist.", "warnings": "The optimiser's points go through the program's interface for dynamics, which can warn of a trajectory's energy whenever the search jumps to an unrelated structure. A real change of electronic state at a given structure shows against its single point, and is then listed as a doubt.", "states": "All of these are r²SCAN+rVV10's, unless a key names another method. An atom's number is its place in the cell, and a bonded neighbour is any atom within about 1.3 times the sum of the covalent radii, which at a saddle can be a mere contact. Energies count from the surface before the step, with any arriving gas far away. An imaginary wavenumber is from DFT's curvature along a direction that the optimiser's model gave, so its size is a lower limit. A slab's gap and edges are those of the whole thin slab at its k-points, surface states and underside included, so they aren't the material's own. Where a molecule has no bound empty level, its LUMO is a state of its box. The dipole is the whole cell's, and is positive where its positive end is on top. Lists of vibrations hold the other atoms still, and so can give a smaller imaginary one. Positions are those of the molecule and the atoms that hold it, with the vacuum along +z."}, "known_errors": ["This method's transition states missed our check against measurements: r²SCAN+rVV10 put 18 of 19, mostly of small molecules on silicon and metals, lower against the gas than experiments do, and was off by 0.38 eV on average (76% of their mean size, or 3.7 decades in a rate at 250 °C), and rev-vdW-DF2 by 0.30 eV (59%). A second check judged r²SCAN+rVV10's mean errors by pass marks that we fixed beforehand. Its measurements are mostly of small molecules, and its desorptions mostly of weakly bound ones, near 200 K. The 55 free-energy barriers to desorption from metals were 22% off, mostly too high, which passes, but is no better than guessing one value for all (rev-vdW-DF2 was 30% off, mostly too low, and misses). Without Au and Ag r²SCAN+rVV10's error is 32%, which would miss. The 31 on bare oxides and graphite were 18% off, which passes (rev-vdW-DF2 was 29% off, and misses). The 20 prefactors of desorption were 1.5 decades off, mostly too high, which only just passes, but is no better than guessing one value for all. The 16 free-energy barriers to a first reaction on metals were 26% off, mostly too low, which misses (rev-vdW-DF2 was 26% off, mostly too low, and misses). The 14 free-energy barriers to a layer's decomposition on metals were 51% off, mostly too high, which misses, and is no better than guessing one value for all (rev-vdW-DF2 was 50% off, and misses). The worst was four times too high, in a perfect layer that left its fragments no free site, and 3 more layers gave no value. The 10 chances that a precursor reacts at a collision were 4.2 decades off, too high in 8, which misses, and is no better than guessing one value for all (rev-vdW-DF2 was 4.0 decades off, too high in 8, and misses). About half of those references are our estimates from the dose that saturates a face, whereas the calculation is for its best site. The 12 chances that H₂ or CH₄ reacts at a collision with a metal were 1.6 decades off, too high in 12, which passes (rev-vdW-DF2 was 1.0 decades off, too high in 10, and passes). The 43 full layers' densities were 27% off, which misses. On metals the outcome was right for 42 of 43 molecules that react on heating, and 18 of 27 that leave whole, which misses. Another 5 of its slowest cases hadn't ended. No rate was checked for a precursor of Mo, Ru or Hf, on a native oxide, or for any precursor on a layer.", "Outside the rates, energies are electronic ones, extrapolated to no smearing, with no zero-point, thermal or entropy terms and no spin–orbit coupling. They hold for this slab and coverage, and the slab's size wasn't varied for this case.", "The layer is one small, perfect patch, and its neighbours' rearranging adds noise to every energy. A molecule beside a gap, a step or an earlier loss may go much sooner. One that has made further bonds to the face or to its neighbours, which this layer leaves out, may go much later.", "These are calculated steps on ideal slabs, and no forecast of whether or where a film grows, even where the methods agree. A rule that we built on such steps called 22 of 50 published cases of selective deposition rightly (44%), where always saying “no selectivity” gets 25.", "The SiO₂ slab isn't in its lowest form. The values here count from the slab as it was prepared, unless they say otherwise."], "doubts": ["This is one patch of 1.5 nm² of one glass, whose sites differ from each other and from other patches'. It has strained small rings, and hollows about 5 Å deep."], "binding": {"value": {"quantity": "adsorption energy, which is negative where it binds. With its sign turned it's the barrier to desorption, if none lies in the way of adsorption", "eV": {"r²SCAN+rVV10": -0.55, "HSE06-D3(BJ)": -0.41, "optB88-vdW": -0.49, "rev-vdW-DF2": -0.43, "ωB97M-V": -0.48}, "agreement": "The slab's 5 methods with dispersion agree on the sign, and span 0.14 eV, or 25% of r²SCAN+rVV10's value."}, "held_by": "1 hydrogen bond between its O and the face's H and 2 hydrogen bonds between its H and the face's O", "shortest_distances_Å": {"its O to the face's H": 1.66, "its H to the face's O": 1.9}, "states": {"the surface alone": {"bonded_neighbours_Å": {"H95": "O94 0.97", "O96": "H97 0.97, Si74 1.61"}, "bader_charges_e": {"H95": 0.62, "O96": -1.47}, "gap_eV": {"r²SCAN+rVV10": 5.31, "HSE06-D3(BJ)": 6.2}, "band_edges_from_the_vacuum_eV": {"r²SCAN+rVV10": {"highest_filled": -6.6, "lowest_empty": -1.28}, "HSE06-D3(BJ)": {"highest_filled": -7.23, "lowest_empty": -1.02}}, "dipole_e_Å": -0.01}, "the free molecule": {"bonded_neighbours_Å": {"O165": "H166 0.96, H167 0.96", "H166": "O165 0.96"}, "bader_charges_e": {"O165": -1.13, "H166": 0.57}, "homo_lumo_gap_eV": {"r²SCAN+rVV10": 7.22, "HSE06-D3(BJ)": 7.97}}, "the bound molecule": {"bonded_neighbours_Å": {"H95": "O94 0.99", "O96": "H97 0.98, Si74 1.62", "O165": "H167 0.97, H166 0.97", "H166": "O165 0.97"}, "bader_charges_e": {"H95": 0.65, "O96": -1.48, "O165": -1.21, "H166": 0.61, "sum over the atoms from the gas": 0.0}, "gap_eV": {"r²SCAN+rVV10": 5.32, "HSE06-D3(BJ)": 6.2}, "dipole_e_Å": -0.03}}, "vibrations": {"method": "r²SCAN+rVV10, harmonic, with imaginary wavenumbers written as negative", "moving_atoms": "H4O3", "zero_point_energy_less_the_reactants_eV": 0.13, "wavenumbers_per_cm": [3673, 3602, 3474, 3059, 1654, 1136, 1036, 947, 898, 761, 702, 626, 567, 470, 446, 332, 281, 277, 240, 194, 130]}, "positions_Å": "Si74 7.43 1.86 14.83; O94 9.44 4.27 14.44; H95 9.81 3.94 15.30; O96 7.39 2.81 16.14; H97 7.31 3.77 15.97; O165 10.07 3.19 16.75; H166 9.15 2.86 16.83; H167 10.60 2.40 16.57"}, "reactions": [{"sort": "the group's removal with the co-reactant", "equation": "C₆H₁₅Si* + H₂O → C₆H₁₆OSi + H*", "reacting_bonds": {"where_the_path's_search_began": "with its hydrogen going to an O atom bonded to two Si, for the first molecule that was tried", "bonds_to_form": ["Si143–O165", "H166–O93"], "bonds_to_break": ["O165–H166", "Si143–O93"]}, "outcome": "One saddle was found on the path.", "doubts": ["Some of these results are doubtful; see the notes after them."], "values": [{"quantity": "barrier, from the bound molecule to the highest saddle", "eV": {"r²SCAN+rVV10": 1.45, "HSE06-D3(BJ)": 1.45, "optB88-vdW": 1.35, "rev-vdW-DF2": 1.32, "ωB97M-V": 1.43}, "agreement": "The slab's 5 methods with dispersion span 0.13 eV, or 9% of r²SCAN+rVV10's value."}, {"quantity": "energy of the highest saddle, from the reactants apart", "eV": {"r²SCAN+rVV10": 0.9, "HSE06-D3(BJ)": 1.04, "optB88-vdW": 0.86, "rev-vdW-DF2": 0.89, "ωB97M-V": 0.95}, "agreement": "The slab's 5 methods with dispersion agree on the sign, and span 0.18 eV, or 20% of r²SCAN+rVV10's value."}, {"quantity": "reaction energy with all the products on the surface, from the reactants apart", "eV": {"r²SCAN+rVV10": -0.25, "HSE06-D3(BJ)": -0.2, "optB88-vdW": -0.25, "rev-vdW-DF2": -0.23, "ωB97M-V": -0.17}, "agreement": "The slab's 5 methods with dispersion agree on the sign, and span 0.08 eV, or 32% of r²SCAN+rVV10's value."}, {"quantity": "reaction energy with the by-product in the gas, from the reactants apart", "eV": {"r²SCAN+rVV10": 0.84, "HSE06-D3(BJ)": 0.98, "optB88-vdW": 1.13, "rev-vdW-DF2": 0.82, "ωB97M-V": 0.97}, "agreement": "The slab's 5 methods with dispersion agree on the sign, and span 0.31 eV, or 37% of r²SCAN+rVV10's value."}, {"quantity": "desorption energy of the by-product, which includes the surface's relaxation afterwards, with no barrier searched for", "eV": {"r²SCAN+rVV10": 1.09, "HSE06-D3(BJ)": 1.18, "optB88-vdW": 1.38, "rev-vdW-DF2": 1.05, "ωB97M-V": 1.14}, "agreement": "The slab's 5 methods with dispersion agree on the sign, and span 0.33 eV, or 30% of r²SCAN+rVV10's value."}], "states": [{"state": "the path's start", "is": "a minimum", "energy_eV": -0.06, "lengths_Å": {"Si143–O165": 3.31, "H166–O93": 3.27, "O165–H166": 0.96, "Si143–O93": 1.68}}, {"state": "the saddle", "is": "a saddle", "energy_eV": 0.9, "lengths_Å": {"Si143–O165": 1.83, "H166–O93": 2.14, "O165–H166": 0.98, "Si143–O93": 2.48}, "angles_deg": {"H166–O165–Si143": 118, "O93–Si143–O165": 73, "O165–H166–O93": 107, "Si143–O93–H166": 63}, "imaginary_wavenumber_per_cm": 89, "bonded_neighbours_Å": {"O93": "Si72 1.57", "Si143": "O165 1.83, C144 1.85, C155 1.86, C148 1.87", "O165": "H166 0.98, H167 0.99, Si143 1.83", "H166": "O165 0.98"}, "bader_charges_e": {"O93": -1.59, "Si143": 2.99, "O165": -1.37, "H166": 0.67}, "gap_eV": {"r²SCAN+rVV10": 5.29, "HSE06-D3(BJ)": 6.26}, "dipole_e_Å": 0.03}, {"state": "the path's end", "is": "a minimum", "energy_eV": -0.25, "lengths_Å": {"Si143–O165": 1.69, "H166–O93": 0.99, "O165–H166": 1.62, "Si143–O93": 3.35}, "bonded_neighbours_Å": {"O93": "H166 0.99, Si72 1.62", "Si143": "O165 1.69, C144 1.86, C148 1.86, C155 1.87", "O165": "H167 0.97, Si143 1.69", "H166": "O93 0.99"}, "bader_charges_e": {"O93": -1.5, "Si143": 3.03, "O165": -1.42, "H166": 0.66}, "gap_eV": {"r²SCAN+rVV10": 5.35, "HSE06-D3(BJ)": 6.25}, "dipole_e_Å": 0.02}, {"state": "the surface after the step", "is": "a minimum", "lengths_Å": {"H166–O93": 0.96}, "bonded_neighbours_Å": {"O93": "H166 0.96, Si72 1.63", "H166": "O93 0.96"}, "bader_charges_e": {"O93": -1.44, "H166": 0.62}, "gap_eV": {"r²SCAN+rVV10": 5.19, "HSE06-D3(BJ)": 6.07}, "band_edges_from_the_vacuum_eV": {"r²SCAN+rVV10": {"highest_filled": -6.63, "lowest_empty": -1.44}, "HSE06-D3(BJ)": {"highest_filled": -7.26, "lowest_empty": -1.19}}, "dipole_e_Å": -0.1}, {"state": "the leaving gas", "is": "a molecule of SiC₆H₁₆O", "lengths_Å": {"Si143–O165": 1.66}, "bonded_neighbours_Å": {"Si143": "O165 1.66, C148 1.86, C144 1.87, C155 1.87", "O165": "H167 0.96, Si143 1.66"}, "bader_charges_e": {"Si143": 3.04, "O165": -1.42}, "homo_lumo_gap_eV": {"r²SCAN+rVV10": 6.27, "HSE06-D3(BJ)": 6.63}}], "vibrations_at_its_top": {"method": "r²SCAN+rVV10, harmonic, with imaginary wavenumbers written as negative", "moving_atoms": "C6H19O5Si", "zero_point_energy_less_the_reactants_eV": 0.12, "wavenumbers_per_cm": [3804, 3706, 3397, 3257, 3161, 3121, 3100, 3099, 3092, 3084, 3065, 3053, 3045, 3031, 3015, 3013, 2994, 2983, 2968, 1629, 1500, 1491, 1487, 1475, 1457, 1456, 1441, 1440, 1427, 1397, 1372, 1332, 1318, 1306, 1280, 1263, 1227, 1215, 1099, 1065, 1053, 1045, 1026, 946, 898, 893, 890, 886, 851, 841, 817, 802, 779, 765, 741, 718, 711, 702, 698, 688, 657, 590, 546, 538, 404, 393, 371, 357, 351, 350, 309, 287, 278, 263, 261, 241, 235, 224, 216, 210, 189, 185, 170, 149, 140, 119, 112, 67, 62, 60, 43, 19, -77]}, "positions_Å": {"the saddle": "Si72 8.56 5.55 14.48; O93 7.50 5.45 15.64; Si143 5.91 7.00 16.72; C144 4.91 6.82 15.18; H145 3.91 6.49 15.44; H146 4.80 7.80 14.71; H147 5.33 6.12 14.46; C148 5.17 8.44 17.67; H149 5.71 8.62 18.61; H150 4.13 8.23 17.92; H151 5.17 9.37 17.09; C152 8.06 3.89 20.69; C153 6.91 4.13 19.73; C154 7.11 5.34 18.82; C155 5.91 5.56 17.90; H156 8.23 4.76 21.33; H157 8.99 3.69 20.15; H158 7.86 3.04 21.34; H159 5.98 4.27 20.29; H160 6.76 3.25 19.10; H161 8.01 5.19 18.21; H162 7.29 6.23 19.44; H163 5.75 4.65 17.31; H164 5.01 5.70 18.51; O165 7.44 7.93 16.40; H166 8.18 7.45 15.95; H167 7.31 8.82 15.97", "the surface after the step": "Si72 8.58 5.65 14.48; O93 7.39 5.57 15.60; H166 6.63 6.15 15.52"}, "notes_on_the_results": {"doubts": ["The path's start lies 0.49 eV above the adsorbed complex. No path up to it was converged, so a higher saddle may lie there."]}}], "rates": {"about": "Rates are by transition-state theory, from each named method's energies on r²SCAN+rVV10's structures, with a value for each temperature. The spread is the range of the methods' logarithms. rev-vdW-DF2 and optB88-vdW are close kin, so their agreement shows little. Gases are ideal, with their translation, rigid rotation, symmetry number and spin. Calculated vibrations are r²SCAN+rVV10's harmonic ones, of the whole molecule and of the surface's light atoms that it engages. A small imaginary one counts as real, and any under 50 cm⁻¹ is raised to that. Every site is taken to cover 0.2 nm², to match the calculated one, to ignore its neighbours and to trap each molecule that strikes it while it's empty. Desorption follows from that by detailed balance. “At once” marks a constant over kT/h, about 10¹³ s⁻¹, where this theory fails and no spread is given. A reaction's rate is how fast an unreacted site is converted for good, if that were its only reaction. A layer's group that leaves as a molecule counts as lost only once it's in the gas. The rate includes the wait for a molecule, so it can't exceed the collisions, and methods that all reach that limit may still differ on the barrier. Tunnelling, other conformers and a weakly bound molecule's free gliding are left out, so the spread isn't the whole error. These are single steps on an ideal face, and not rates of growth.", "celsius": [150, 250, 350, 450], "gas_pressure_Pa": 10, "log10_collisions_with_a_site_per_second": [4.8, 4.7, 4.7, 4.7], "the_whole_molecule": {"vibrations": "calculated", "entropy_of_adsorption_J_per_mol_K_at_250_C_and_1_bar": -158, "desorption": {"log10_prefactor_per_second_at_250_C": 16.8, "arrhenius_activation_energy_eV_at_250_C": {"r²SCAN+rVV10": 0.45, "optB88-vdW": 0.39}, "log10_rate_constant_per_second": {"r²SCAN+rVV10": [11.4, 12.5, "at once", "at once"], "rev-vdW-DF2": [12.8, "at once", "at once", "at once"], "optB88-vdW": [12.1, 13.0, "at once", "at once"], "HSE06-D3(BJ)": ["at once", "at once", "at once", "at once"], "ωB97M-V": [12.3, "at once", "at once", "at once"]}}, "log10_share_of_sites_taken_if_it_did_not_react": {"r²SCAN+rVV10": [-6.6, -7.7, -8.4, -8.9], "rev-vdW-DF2": [-8.0, -8.8, -9.4, -9.8], "optB88-vdW": [-7.3, -8.3, -8.9, -9.3], "HSE06-D3(BJ)": [-8.3, -9.0, -9.5, -9.9], "ωB97M-V": [-7.5, -8.4, -9.0, -9.5], "spread": [1.7, 1.3, 1.1, 1.0]}}, "reactions": [{"equation": "C₆H₁₅Si* + H₂O → C₆H₁₆OSi + H*", "vibrations": "calculated", "over_its_transition_state_from_the_bound_molecule": {"log10_prefactor_per_second_at_250_C": 12.3, "arrhenius_activation_energy_eV_at_250_C": {"r²SCAN+rVV10": 1.46, "rev-vdW-DF2": 1.32, "optB88-vdW": 1.36, "HSE06-D3(BJ)": 1.46, "ωB97M-V": 1.43}, "log10_rate_constant_per_second": {"r²SCAN+rVV10": [-5.0, -1.7, 0.6, 2.2], "rev-vdW-DF2": [-3.4, -0.4, 1.6, 3.1], "optB88-vdW": [-3.8, -0.7, 1.4, 2.9], "HSE06-D3(BJ)": [-5.0, -1.7, 0.6, 2.2], "ωB97M-V": [-4.7, -1.4, 0.8, 2.4], "spread": [1.6, 1.3, 1.0, 0.9]}}, "log10_reverse_rate_constant_per_second": {"r²SCAN+rVV10": [-2.5, 0.2, 2.0, 3.3], "rev-vdW-DF2": [-2.0, 0.6, 2.3, 3.6], "optB88-vdW": [-1.9, 0.7, 2.4, 3.7], "HSE06-D3(BJ)": [-3.5, -0.6, 1.3, 2.7], "ωB97M-V": [-2.0, 0.6, 2.3, 3.6], "spread": [1.6, 1.3, 1.1, 1.0]}, "desorption_of_its_by_product": {"log10_prefactor_per_second_at_250_C": 18.9, "arrhenius_activation_energy_eV_at_250_C": {"r²SCAN+rVV10": 0.99, "rev-vdW-DF2": 0.95, "optB88-vdW": 1.28, "HSE06-D3(BJ)": 1.08, "ωB97M-V": 1.03}, "log10_rate_constant_per_second": {"r²SCAN+rVV10": [7.1, 9.4, 10.9, 11.9], "rev-vdW-DF2": [7.6, 9.8, 11.2, 12.2], "optB88-vdW": [3.7, 6.6, 8.5, 9.9], "HSE06-D3(BJ)": [6.0, 8.5, 10.2, 11.3], "ωB97M-V": [6.5, 8.9, 10.5, 11.6], "spread": [3.9, 3.2, 2.7, 2.3]}}, "log10_chance_that_a_colliding_molecule_reacts_before_it_leaves": {"r²SCAN+rVV10": [-16.4, -14.1, -12.6, -11.4], "rev-vdW-DF2": [-16.2, -14.0, -12.4, -11.3], "optB88-vdW": [-15.9, -13.7, -12.2, -11.1], "HSE06-D3(BJ)": [-18.0, -15.5, -13.7, -12.4], "ωB97M-V": [-17.0, -14.6, -12.9, -11.7], "spread": [2.1, 1.8, 1.5, 1.3]}, "log10_rate_per_site_per_second": {"r²SCAN+rVV10": [-11.7, -9.4, -7.9, -6.8], "rev-vdW-DF2": [-11.5, -9.3, -7.7, -6.6], "optB88-vdW": [-11.1, -9.0, -7.5, -6.4], "HSE06-D3(BJ)": [-13.3, -10.7, -9.0, -7.7], "ωB97M-V": [-12.2, -9.9, -8.3, -7.1], "spread": [2.2, 1.7, 1.5, 1.3]}}]}, "run_times": ["r²SCAN+rVV10 relaxation, with the learned potential PET-MAD choosing the steps, 6 runs (143 to 167 atoms): 88 to 261 s each on 16 vCPUs (AMD EPYC, Intel Xeon).", "r²SCAN+rVV10 single point, with a search for lower electronic states, 9 runs (143 to 167 atoms): 88 to 273 s each on 16 vCPUs (AMD EPYC, Intel Xeon).", "r²SCAN+rVV10 relaxation of a molecule in the DFT code, with the learned potential PET-MAD choosing the steps, 2 runs (3 to 24 atoms): 14 to 62 s each on 8 vCPUs (AMD EPYC, Intel Xeon).", "r²SCAN+rVV10 single point of a molecule in the DFT code, with a search for lower electronic states, 2 runs (3 to 24 atoms): 15 to 129 s each on 8 vCPUs (AMD EPYC, Intel Xeon).", "search for the step's paths with the learned potential PET-MAD and D3(BJ) (167 atoms): 2,778 s on 32 vCPUs (AMD EPYC).", "r²SCAN+rVV10 search for saddles and their ends in the DFT code, with the learned potential PET-MAD choosing the steps (167 atoms): 1,209 s on 16 vCPUs (Intel Xeon).", "anneals by molecular dynamics, and relaxations with a learned potential, and not DFT (143 atoms): 66 s on one shared H100.", "rev-vdW-DF2 single point of a molecule in the DFT code, with a search for lower electronic states, 2 runs (3 to 24 atoms): 9 to 55 s each on 8 vCPUs (AMD EPYC).", "optB88-vdW single point of a molecule in the DFT code, with a search for lower electronic states, 2 runs (3 to 24 atoms): 16 to 58 s each on 8 vCPUs (AMD EPYC).", "HSE06-D3(BJ) single point of a molecule in the DFT code, with a search for lower electronic states (3 atoms): 10 s on 8 vCPUs (AMD EPYC).", "ωB97M-V single point of a molecule in the DFT code, with a search for lower electronic states (3 atoms): 44 s on 8 vCPUs (AMD EPYC).", "HSE06-D3(BJ) single point of a molecule in the DFT code, with a search for lower electronic states (24 atoms): 53 s on 16 vCPUs (Intel Xeon).", "ωB97M-V single point of a molecule in the DFT code, with a search for lower electronic states (24 atoms): 327 s on 16 vCPUs (Intel Xeon).", "rev-vdW-DF2 single point, with a search for lower electronic states (164 atoms): 41 s on 16 vCPUs (AMD EPYC).", "optB88-vdW single point, with a search for lower electronic states (164 atoms): 49 s on 16 vCPUs (AMD EPYC).", "HSE06-D3(BJ) single point, with a search for lower electronic states (164 atoms): 300 s on 16 vCPUs (Intel Xeon).", "ωB97M-V single point, with a search for lower electronic states (164 atoms): 2,650 s on 16 vCPUs (Intel Xeon).", "rev-vdW-DF2 single points on 4 structures in the DFT code, with a search for lower electronic states (167 atoms): 223 s on 16 vCPUs (AMD EPYC).", "optB88-vdW single points on 4 structures in the DFT code, with a search for lower electronic states (167 atoms): 644 s on 16 vCPUs (Intel Xeon).", "HSE06-D3(BJ) single points on 4 structures in the DFT code, with a search for lower electronic states (167 atoms): 2,134 s on 16 vCPUs (Intel Xeon).", "ωB97M-V single points on 4 structures in the DFT code, with a search for lower electronic states (167 atoms): 9,207 s on 16 vCPUs (Intel Xeon).", "r²SCAN+rVV10 force constants by finite differences in the DFT code, 12 runs (143 to 167 atoms): 173 to 3,827 s each on 16 vCPUs (AMD EPYC, Intel Xeon).", "r²SCAN+rVV10 force constants by finite differences in the DFT code, 2 runs (3 to 24 atoms): 57 to 4,156 s each on 8 vCPUs (AMD EPYC, Intel Xeon)."]}